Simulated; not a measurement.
{"formula": "WBrCl3", "space_group": "P-1", "property": "refractive index and optical absorption", "method": {"name": "r²SCAN+U+rVV10 by independent particles, moved to HSE06's gap, without excitons, local fields, phonons or spin–orbit coupling", "program": "dft", "known_error": "We have no test on magnets, and in our tests on 54 other crystals with direct gaps over 1.2 eV, it missed the refractive index measured below the gap by 3% on average."}, "notes": ["In a magnet one shift for all transitions is crude, and those within an ion's own shell, which colour many such crystals, are missing. Local fields would lower the index and the absorption most for light polarised perpendicular to its chains. If p, d or f levels of W form a band edge, spin–orbit coupling mixes them, which can brighten a weak or forbidden transition, though not one that parity forbids, and can shrink the spread between polarisations.", "Spin–orbit coupling, which is left out, may change the gap and this spectrum.", "The onsets share the error of HSE06's gap. In our one test on a magnet of a 4d or 5d metal HSE06's gap was about 2 eV wider than the measured one, and in 44 magnetic insulators of 3d metals it missed by 0.7 eV on average.", "The remaining notes are on the crystal's structure and ground state.", "The magnetic orders were compared without spin–orbit coupling, which is strong on W, and can change which is lowest.", "r²SCAN+U+rVV10 can choose the wrong magnetic order, or give one to a crystal that really has none.", "With a U, an order of the d orbitals can distort a crystal far more than it really does."], "caution": "Some of these results are doubtful; see the notes after them.", "values": {"refractive_index_at_long_wavelengths": 2.21, "electronic_permittivity": 4.87, "refractive_index_at_589_nm": 2.45, "refractive_index_at_589_nm_by_polarisation": {"at 35° from c": 2.12, "at 39° from a": 2.47, "at 50° from b": 2.73}, "birefringence_at_long_wavelengths": 0.305, "birefringence_at_589_nm": 0.604, "abbe_number": null, "onset_of_direct_absorption_at_1_per_μm_eV": 2.26, "onset_above_band_gap_eV": 1.1, "onset_of_direct_absorption_at_10_per_μm_eV": 2.48, "direct_absorption_at_589_nm_per_μm": 0.18, "efficiency_of_an_ideal_solar_cell_0.5_μm_thick_by_direct_absorption_percent": 14.0}, "structure": {"cell": {"a": 6.87, "b": 6.983, "c": 6.991, "alpha": 103.6, "beta": 115.73, "gamma": 108.1}, "sites": [["W", "2i", 0.2418, 0.0008, 0.2425], ["Br", "2i", 0.4827, 0.1896, 0.7014], ["Cl", "2i", 0.0144, 0.817, 0.8043], ["Cl", "2i", 0.0382, 0.2975, 0.7678], ["Cl", "2i", 0.4698, 0.705, 0.7435]], "relaxed_in": "r²SCAN+U+rVV10 (U = 3 eV on W)", "starting_structure": "a calculated one, made by putting other elements into a structure from the Materials Project or the Crystallography Open Database and relaxing it with the learned potential PET-OMat"}, "ground_state": {"method": "r²SCAN+U+rVV10", "program": "dft", "energy_above_hull_meV_per_atom": 30, "magnetic_order": "antiferromagnetic"}, "notes_on_the_results": {"notes": ["Every transition is moved down by 0.02 eV, which makes the least direct gap 1.18 eV, as in HSE06. The band gap in HSE06 is 1.16 eV, and without phonons nothing is absorbed between the two.", "The transition across r²SCAN+U+rVV10's least direct gap is weak: its Kane energy 2|p|²/m is 0.02 eV, as a mean over polarisations. The first transition at that point whose mean Kane energy is 1 eV or more lies 2.90 eV higher.", "Direct absorption that is under 1 per μm, but can still matter in a thick piece, begins at the least direct gap of 1.18 eV.", "Some polarisation reaches 1 per μm at 1.22 eV, but from 1.63 to 2.22 eV none does, and only at 2.56 eV do they all. The first polarisation lies at 33° from b and the last at 35° from c, 56° apart. In between, the strongest absorption falls back to 0.00 per μm, at 1.94 eV.", "Up to 8 eV, the mean ε₂, smoothed by 0.1 eV, has 5 peaks, of which the lowest in energy and the most prominent are 0.21 at 1.5 eV, 2.9 at 3.7 eV, 3.6 at 4.5 eV and 4.5 at 6.6 eV.", "Light of 589 nm lies above the direct gap, so the index there is the real part of a complex one, which we haven't tested and which can change fast with the wavelength. The mean index rises by 0.2447 from 656 to 486 nm, for an Abbe number of 6.0, which doesn't count, since the crystal absorbs at or near those wavelengths.", "Sunlight (AM1.5G) offers 42.0 mA/cm² above the band gap of 1.16 eV, of which a film 500 nm thick on a mirror, with no reflection at its front, absorbs 18.1. With only the radiative loss of a perfect absorber with that gap, a film's efficiency would be 14.0%.", "A weaker band lies below the main absorption, and the onset at 1 per μm may be either's.", "The remaining notes are on the crystal's structure and ground state.", "The crystal's relaxation began in space group C2/m with 10 atoms in the primitive cell, and didn't keep that symmetry.", "A U works against bonds between atoms of Mo or W, and favours moments in their place. In this crystal, atoms of Mo or W have moments, and their polyhedra share edges or faces. Not all such neighbours really bond. But if these do, their moments, their couplings and the gap may be false, and a form with shorter bonds may be more stable.", "The gap in r²SCAN+U+rVV10 may be too narrow, but a U on Mo or W can also open a gap in a crystal that is really a metal."]}, "run_times": {"this_property": ["HSE06 single point with band energies, 2 runs (20 atoms, 18 k-points, bands at 8 k-points, spin-polarised): 57 to 73 s each on 32 vCPUs (Intel Xeon).", "PBEsol+U single point, 2 runs (20 atoms, 8 k-points, spin-polarised): 13 to 21 s each on 4 vCPUs (Intel Xeon).", "PBEsol+U search for the lowest filling of the orbitals (20 atoms, 8 k-points, spin-polarised, light settings): 2.1 min on 4 vCPUs (Intel Xeon).", "r²SCAN+U+rVV10 single point with independent-particle optics (20 atoms, 90 k-points, 198 bands, k·p interpolation between the k-points, spin-polarised): 3.5 min on 16 vCPUs (Intel Xeon).", "r²SCAN+U+rVV10 single point with independent-particle optics (20 atoms, 90 k-points, 1 k-point for the optics, 51 empty bands, spin-polarised): 1.9 min on 16 vCPUs (Intel Xeon).", "Together these used 2.8 vCPU-hours."]}}